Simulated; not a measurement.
{"formula": "Mg4TiN4", "space_group": "P-1", "property": "lattice thermal conductivity", "of": {"temperature_K": 300}, "method": {"name": "the phonons' Boltzmann equation with three-phonon, four-phonon and isotope scattering, and wave-like tunnelling between branches, on forces from r²SCAN", "program": "The DFT code, phono3py 4.13 and FourPhonon 1.3, with our own scripts for the force constants", "known_error": "In our test of r²SCAN near 300 K on 44 crystals that are bonded in three dimensions, it lay typically 13% above single crystals' measured values and 50% above polycrystals', and one in ten was off by a factor of 2."}, "notes": ["The crystal is taken as perfectly ordered, and any mixing of its elements on one kind of site, as in a solid solution, would usually lower the conductivity, and greatly if their masses differ widely.", "The conductivity is a mean over directions, for the perfect lattice as it is at 0 K, whether or not that survives to this temperature.", "The force constants were fitted to the forces in 142 randomly displaced supercells, with Born charges found by perturbation theory with r²SCAN.", "The strongest bonds set the cubic forces' share, which says little of a loosely held atom.", "The carriers' medians are weighted by the heat that each mode carries, and that of the free path needn't be the product of the other two. These medians follow whichever modes still carry the heat, so more scattering can raise them.", "Branches are counted from the lowest at each wavevector.", "The phonons' mesh has 405 wavevectors, and a listed mode's share of the heat is that of all its equivalent wavevectors together. The modes nearest Γ also stand for the longer waves that the mesh misses, so their shares, and those of the lowest frequencies, depend on the mesh.", "Tunnelling between branches is in the conductivity, and is left out of the shares of the heat and of the medians.", "The grains' walls are taken to scatter every phonon. The values by axis within one grain have the bulk crystal's tunnelling.", "An element's sites are numbered in the order in which the structure lists them.", "Wavevectors q are in the reciprocal axes of the conventional cell.", "The remaining notes are on the crystal's structure and ground state.", "The gap in r²SCAN is typically 20 to 30% too narrow, by our tests."], "structure": {"cell": {"a": 5.424, "b": 5.443, "c": 8.218, "alpha": 70.68, "beta": 83.59, "gamma": 68.87}, "sites": [["Mg", "2i", 0.2267, 0.3235, 0.2957], ["Mg", "2i", 0.2366, 0.5549, 0.9259], ["Mg", "2i", 0.242, 0.9793, 0.0867], ["Mg", "2i", 0.2548, 0.7401, 0.5028], ["Ti", "2i", 0.2222, 0.1072, 0.7301], ["N", "2i", 0.0063, 0.9148, 0.696], ["N", "2i", 0.01, 0.309, 0.8792], ["N", "2i", 0.3404, 0.3196, 0.5267], ["N", "2i", 0.4929, 0.8088, 0.8915]], "relaxed_in": "r²SCAN", "starting_structure": "a calculated one from the Materials Project"}, "values": {"conductivity_W_per_m_K": 13, "conductivity_by_axis_W_per_m_K": {"a": 13, "b": 13, "c": 12}, "principal_conductivities_W_per_m_K": [12, 12, 15], "isotopically_pure_conductivity_W_per_m_K": 13, "conductivity_in_100_nm_grains_W_per_m_K": 8.2, "conductivity_by_axis_within_one_100_nm_grain_W_per_m_K": {"a": 8.1, "b": 8.5, "c": 7.7}, "frequency_below_which_heat_is_carried_in_100_nm_grains_cm-1": {"50%": 135, "90%": 295}, "percent_of_heat_by_the_lowest_three_branches_in_100_nm_grains": 64, "lattice_thermal_diffusivity_mm2_per_s": 5.1, "isochoric_heat_capacity_MJ_per_m3_K": 2.56, "heat_carriers": {"median_free_path_nm": 49, "median_speed_km_per_s": 5.0, "median_lifetime_ps": 8.5, "percent_of_heat_capacity_that_carries_half_the_heat": 0.91}, "frequency_below_which_heat_is_carried_cm-1": {"50%": 104, "90%": 242}, "percent_of_heat_by_frequency_cm-1": {"0 to 50": 11, "50 to 100": 37, "100 to 150": 24, "150 to 200": 14, "200 to 250": 5, "250 to 300": 3, "300 to 350": 2, "over 350": 4}, "percent_of_heat_by_branch": {"1": 18, "2": 35, "3": 23, "4": 4, "5": 4, "6": 1, "7 to 54": 14}, "modes_that_carry_the_most_heat": [{"branch": 2, "at": "q = (0, 1/9, 1/5)", "equivalent_wavevectors": 2, "frequency_cm-1": 55, "speed_km_per_s": 5.7, "lifetime_ps": 63, "percent_of_heat": 3.0}, {"branch": 3, "at": "q = (1/9, 0, 0)", "equivalent_wavevectors": 2, "frequency_cm-1": 68, "speed_km_per_s": 9.1, "lifetime_ps": 28, "percent_of_heat": 3.0}, {"branch": 2, "at": "q = (0, 0, 1/5)", "equivalent_wavevectors": 2, "frequency_cm-1": 43, "speed_km_per_s": 5.1, "lifetime_ps": 73, "percent_of_heat": 2.9}, {"branch": 3, "at": "q = (0, 0, 1/5)", "equivalent_wavevectors": 2, "frequency_cm-1": 77, "speed_km_per_s": 8.8, "lifetime_ps": 20, "percent_of_heat": 2.3}, {"branch": 3, "at": "q = (0, 1/9, 0)", "equivalent_wavevectors": 2, "frequency_cm-1": 70, "speed_km_per_s": 9.0, "lifetime_ps": 20, "percent_of_heat": 2.1}, {"branch": 2, "at": "q = (1/9, 1/9, 0)", "equivalent_wavevectors": 2, "frequency_cm-1": 48, "speed_km_per_s": 5.6, "lifetime_ps": 49, "percent_of_heat": 2.0}, {"branch": 2, "at": "q = (1/9, 0, −1/5)", "equivalent_wavevectors": 2, "frequency_cm-1": 63, "speed_km_per_s": 5.6, "lifetime_ps": 41, "percent_of_heat": 1.6}, {"branch": 3, "at": "q = (0, 1/9, 1/5)", "equivalent_wavevectors": 2, "frequency_cm-1": 81, "speed_km_per_s": 8.2, "lifetime_ps": 14, "percent_of_heat": 1.4}], "heat_capacity_weighted_anharmonic_linewidth_percent_of_frequency": 1.1, "cubic_forces_at_classical_thermal_displacements_percent_of_harmonic": 14, "four_phonon_percent_of_heat_carrying_phonons_scattering": 4, "tunnelling_percent_of_conductivity": 5}, "ground_state": {"method": "r²SCAN", "program": "dft", "energy_above_hull_meV_per_atom": 34, "magnetic_order": "none"}, "notes_on_the_results": {"notes": ["The direction of the lowest principal value lies 31° from a.", "The conductivity would be 4% higher without four-phonon scattering, and unchanged in the relaxation-time approximation.", "Our own correction for the longest sound waves, which phono3py's mesh samples poorly, gives 14% of the conductivity.", "Tunnelling isn't calculated again for the mean values without four-phonon scattering, with one isotope of each element and in grains, but is held at 0.60 W/(m K).", "By the fitted force constants, the lowest optical mode at Γ is 167 cm⁻¹, with 65% of its kinetic energy on Mg (35% on Mg4 and 14% on Mg3) and 35% on N (21% on N3); and the lowest mode of the waves that double the cell, at q = (0, 0, 1/2), is 75 cm⁻¹, with 54% of its kinetic energy on Mg (19% on Mg3 and 19% on Mg2), 23% on Ti and 23% on N.", "A separate calculation of its harmonic spectrum, by frozen waves, found no imaginary mode at its own wavevectors."]}, "run_times": {"this_property": ["Drawing of randomly displaced supercells: 4 s on 4 vCPUs (AMD EPYC).", "r²SCAN single point, 120 runs: from 7 s (54 atoms, 2×2×2 k-mesh) to 29 s (90 atoms, 12 k-points) on 16 vCPUs (AMD EPYC), summing to 28 min.", "r²SCAN single point, 26 runs: from 17 s (54 atoms, 4 k-points) to 26 s (72 atoms, 4 k-points) on 4 vCPUs (AMD EPYC), summing to 9.4 min.", "r²SCAN DFPT permittivity and Born charges with their ground state (18 atoms, 75 k-points, further k-points of its own for the field's response): 27 s on 16 vCPUs (AMD EPYC).", "phono3py and FourPhonon, phonon Boltzmann transport with three-phonon scattering and randomly sampled four-phonon processes, after a fit of force constants to given forces (18 atoms, 405 three-phonon q-points): 12 min on 16 vCPUs (AMD EPYC).", "Together these used 12 vCPU-hours."]}}